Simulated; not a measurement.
{"formula": "Mg3BN3", "space_group": "P6_3/m", "property": "phonon spectrum", "method": {"name": "harmonic phonons by finite displacements in r²SCAN", "program": "The DFT code for the forces and phonopy 4.13 for the interpolation, with our own scripts for the force constants and sums", "known_error": "In our tests of r²SCAN on insulators without moments, the highest optical frequency at Γ, without any longitudinal shift, was typically 1.3% from the measured one (91 crystals) and the entropy at 298 K 1.2% (62), with nine in ten within about 6 and 4%, but one soft polar mode was 30% too low."}, "notes": ["The force constants are from frozen waves at 4 distinct wavevectors, on a superlattice that is at least 8 Å across.", "The LO–TO splitting is from Born charges and ε∞ found by perturbation theory with r²SCAN.", "The optical frequencies at Γ are without the shift of the longitudinal modes.", "On a superlattice under 10 Å across the displacements may be off by 5% or more, since it has few of the long waves on which they rest.", "The sums over the modes are given whether or not the crystal survives to each temperature, and leave out anharmonicity and thermal expansion.", "An instability between the calculated wavevectors could be missed, as could a weak one to a uniform strain.", "The Debye temperature is that of a Debye spectrum with the same mean frequency, and can lie far from the usual one, which rests on the sound waves.", "The dispersion's lines are in the reciprocal axes of the conventional cell, and run from Γ up to the wave that doubles the primitive cell. A point with * is interpolated, which is least sure for the lowest branches, and can make a real mode imaginary. At ζ = 0 the longitudinal modes have their shift for that direction. On a superlattice under 10 Å across, a low mode with * can be off by half or more, as one was in our test of HfVGe.", "The remaining notes are on the crystal's structure and ground state.", "The gap in r²SCAN is typically 20 to 30% too narrow, by our tests."], "values": {"has_imaginary_modes": false, "highest_frequency_cm-1": 1115, "optical_frequencies_at_gamma_cm-1": [234, 234, 249, 249, 278, 280, 285, 285, 304, 304, 315, 336, 336, 340, 389, 391, 391, 398, 439, 439, 461, 484, 484, 497, 497, 524, 561, 689, 689, 692, 692, 712, 723, 846, 852, 995, 995, 1002, 1002], "highest_longitudinal_frequency_at_gamma_cm-1": 1115, "frequencies_at_zone_boundary_cm-1": {"M": [152, 157, 177, 211, 212, 248, 264, 291, 292, 295, 300, 306, 308, 319, 330, 333, 335, 368, 373, 390, 400, 450, 459, 469, 473, 475, 477, 490, 540, 547, 680, 696, 703, 709, 716, 720, 850, 853, 979, 1000, 1064, 1102], "A": [190, 190, 190, 190, 229, 229, 229, 229, 263, 263, 320, 320, 346, 346, 346, 346, 374, 374, 395, 395, 395, 395, 494, 494, 494, 494, 497, 497, 547, 547, 697, 697, 697, 697, 728, 728, 849, 849, 999, 999, 999, 999], "L": [196, 196, 226, 226, 236, 236, 255, 255, 260, 260, 292, 292, 310, 310, 341, 341, 378, 378, 406, 406, 428, 428, 466, 466, 478, 478, 492, 492, 552, 552, 691, 691, 695, 695, 725, 725, 855, 855, 1007, 1007, 1026, 1026]}, "dispersion_cm-1": {"(ζ, 0, 0)": {"ζ = 0": [0, 0, 0, 234, 234, 249, 249, 278, 280, 285, 285, 304, 304, 315, 336, 340, 344, 389, 391, 391, 398, 439, 439, 461, 484, 497, 497, 524, 561, 570, 689, 692, 692, 710, 712, 723, 846, 852, 995, 995, 1002, 1115], "ζ = 1/4*": [91, 92, 156, 216, 223, 242, 264, 277, 286, 289, 291, 297, 315, 323, 332, 333, 361, 366, 378, 386, 398, 447, 451, 464, 476, 477, 492, 530, 540, 557, 680, 696, 702, 709, 714, 722, 848, 852, 981, 998, 1039, 1110], "ζ = 1/2": [152, 157, 177, 211, 212, 248, 264, 291, 292, 295, 300, 306, 308, 319, 330, 333, 335, 368, 373, 390, 400, 450, 459, 469, 473, 475, 477, 490, 540, 547, 680, 696, 703, 709, 716, 720, 850, 853, 979, 1000, 1064, 1102]}, "(ζ, ζ, 0)": {"ζ = 0": [0, 0, 0, 234, 234, 249, 249, 278, 280, 285, 285, 304, 304, 315, 336, 340, 344, 389, 391, 391, 398, 439, 439, 461, 484, 497, 497, 524, 561, 570, 689, 692, 692, 710, 712, 723, 846, 852, 995, 995, 1002, 1115], "ζ = 1/3*": [168, 187, 187, 190, 190, 235, 284, 296, 296, 299, 299, 306, 325, 329, 329, 340, 340, 352, 355, 388, 388, 456, 456, 464, 471, 481, 481, 486, 544, 544, 666, 705, 706, 706, 718, 718, 853, 853, 970, 1037, 1037, 1106], "ζ = 1/2": [152, 157, 177, 211, 212, 248, 264, 291, 292, 295, 300, 306, 308, 319, 330, 333, 335, 368, 373, 390, 400, 450, 459, 469, 473, 475, 477, 490, 540, 547, 680, 696, 703, 709, 716, 720, 850, 853, 979, 1000, 1064, 1102]}, "(0, 0, ζ)": {"ζ = 0": [0, 0, 0, 234, 234, 249, 249, 280, 285, 285, 304, 304, 315, 336, 336, 340, 389, 391, 391, 398, 439, 439, 461, 484, 484, 497, 497, 524, 544, 561, 689, 689, 692, 692, 723, 731, 846, 852, 995, 995, 1002, 1002], "ζ = 1/4*": [106, 106, 147, 228, 228, 236, 236, 254, 254, 284, 321, 329, 329, 337, 344, 344, 378, 388, 388, 395, 421, 421, 462, 488, 488, 497, 497, 532, 532, 558, 693, 693, 694, 694, 725, 730, 847, 852, 996, 996, 1001, 1001], "ζ = 1/2": [190, 190, 190, 190, 229, 229, 229, 229, 263, 263, 320, 320, 346, 346, 346, 346, 374, 374, 395, 395, 395, 395, 494, 494, 494, 494, 497, 497, 547, 547, 697, 697, 697, 697, 728, 728, 849, 849, 999, 999, 999, 999]}}, "density_of_states": {"bin_width_cm-1": 100, "percent_of_modes": [1, 5, 20, 20, 18, 7, 7, 7, 5, 3, 7, 0]}, "mean_frequency_cm-1": 489, "mean_frequency_by_element_cm-1": {"Mg": 321, "B": 768, "N": 564}, "debye_temperature_of_the_mean_frequency_K": 938, "widest_gap_cm-1": 115, "branch_groups": [{"branches": 30, "range_cm-1": [0, 570], "kinetic_energy_percent": {"Mg": 59, "N": 36}}, {"branches": 6, "range_cm-1": [666, 731], "kinetic_energy_percent": {"N": 70, "B": 26}}, {"branches": 2, "range_cm-1": [846, 857], "kinetic_energy_percent": {"N": 98}}, {"branches": 4, "range_cm-1": [970, 1115], "kinetic_energy_percent": {"B": 69, "N": 29}}], "zero_point_energy_meV_per_atom": 90.9, "vibrational_free_energy_meV_per_atom": {"50 K": 91, "100 K": 91, "200 K": 86, "298 K": 77, "600 K": 15, "1000 K": -118}, "vibrational_entropy_J_per_K_mol_atoms": {"50 K": 0.2, "100 K": 1.5, "200 K": 6.8, "298 K": 12.4, "600 K": 25.9, "1000 K": 37.6}, "isochoric_heat_capacity_J_per_K_mol_atoms": {"50 K": 0.6, "100 K": 4.1, "200 K": 11.6, "298 K": 16.2, "600 K": 21.9, "1000 K": 23.7}, "isochoric_specific_heat_at_298_K_J_per_g_K": 0.902, "mean_on_site_force_constant_N_per_m": {"Mg": 167, "B": 423, "N": 302}, "rms_displacement_along_one_axis_at_298_K_Å": {"Mg": 0.07, "B": 0.062, "N": 0.065}, "rms_displacement_along_one_axis_at_0_K_Å": {"Mg": 0.05, "B": 0.051, "N": 0.051}, "rms_displacement_by_axis_at_298_K_Å": {"Mg": {"c": 0.078, "perpendicular to c": 0.066}, "B": {"c": 0.064, "perpendicular to c": 0.061}, "N": {"c": 0.072, "perpendicular to c": 0.061}}}, "structure": {"cell": {"a": 6.036, "c": 4.474}, "sites": [["Mg", "6h", 0.3537, 0.0777, 0.25], ["B", "2c", "1/3", "2/3", 0.25], ["N", "6h", 0.0981, 0.6915, 0.25]], "relaxed_in": "r²SCAN", "starting_structure": "a calculated one from the Alexandria database"}, "ground_state": {"method": "r²SCAN", "program": "dft", "energy_above_hull_meV_per_atom": 40, "magnetic_order": "none"}, "notes_on_the_results": {"notes": ["The zone's boundary is listed only where a wave doubles the cell. The softest mode there has 65% of its kinetic energy on Mg and 28% on N, and moves the atoms mostly perpendicular to c. Mg moves furthest.", "The remaining notes are on the crystal's structure and ground state.", "Another structure of this formula, a measured one (COD 1511235) in space group P6_3/mmc, lies 24 meV per atom below the crystal."]}, "run_times": {"this_property": ["r²SCAN single point (14 atoms, 6×6×6 k-mesh): 13 s on 4 vCPUs (AMD EPYC).", "r²SCAN single point, 39 runs: from 9 s (14 atoms, 6×6×6 k-mesh) to 28 s (28 atoms, 108 k-points) on 16 vCPUs (AMD EPYC), summing to 11 min.", "r²SCAN DFPT permittivity and Born charges with their ground state (14 atoms, 80 k-points, further k-points of its own for the field's response): 9 s on 16 vCPUs (AMD EPYC).", "phonopy, phonon spectrum and thermal properties from given force constants (14 atoms): 11 s on 4 vCPUs (Intel Xeon).", "phonopy, phonon density of states from given force constants (14 atoms): 6 s on 4 vCPUs (Intel Xeon).", "phonopy, phonon dispersion from given force constants (14 atoms): 1 s on 4 vCPUs (Intel Xeon).", "Together these used 3.1 vCPU-hours."]}}